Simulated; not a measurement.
{"formula": "Pd12In3Ge", "space_group": "P4/mmm", "property": "plasma frequency and Fermi velocity", "method": {"name": "r²SCAN", "program": "The DFT code and BoltzTraP2 26.3.1", "known_error": "In our tests on 28 metals, its plasma frequencies missed the measured ones by 13% in the median and were mostly too high, most of all in the magnets Fe and FeSn, at 1.7 and 2.6 times the measured."}, "notes": ["BoltzTraP2 interpolated the bands from 1356 irreducible k-points. The sums over the Fermi surface are at 300 K, without spin–orbit coupling. The plasma frequency is Drude's, unscreened. All electrons are taken to have one mean free path λ, which isn't calculated. Correlations that make electrons heavier are left out."], "values": {"plasma_frequency_eV": 3.85, "rms_fermi_velocity_1e5_m_per_s": 3.6, "resistivity_times_mean_free_path_1e-16_ohm_m2": 14.0, "lowest_plasma_frequency_eV": 3.44, "highest_plasma_frequency_eV": 4.05, "resistivity_times_mean_free_path_along_best_axis_1e-16_ohm_m2": 13.2, "resistivity_times_mean_free_path_along_worst_axis_1e-16_ohm_m2": 16.1}, "structure": {"cell": {"a": 3.98, "c": 15.852}, "sites": [["Pd", "1a", 0, 0, 0], ["Pd", "1b", 0, 0, 0.5], ["Pd", "2g", 0, 0, 0.2558], ["Pd", "4i", 0, 0.5, 0.1273], ["Pd", "4i", 0, 0.5, 0.3827], ["In", "1c", 0.5, 0.5, 0], ["In", "2h", 0.5, 0.5, 0.2535], ["Ge", "1d", 0.5, 0.5, 0.5]], "relaxed_in": "r²SCAN", "starting_structure": "a calculated one from the Alexandria database"}, "ground_state": {"method": "r²SCAN", "program": "dft", "energy_above_hull_meV_per_atom": 47, "magnetic_order": "none"}, "notes_on_the_results": {"notes": ["The plasma frequency is 4.05 eV in the ab plane and 3.44 along c, with a root mean square of 3.85. On their own k-mesh, these sums have 0.69 states per eV and atom at the Fermi level.", "The resistivity times λ is 13.2 × 10⁻¹⁶ Ω m² in the ab plane and 16.1 along c, with a harmonic mean of 14.0."]}, "run_times": {"this_property": ["r²SCAN single point with band energies, 11 runs (16 atoms, 196 k-points): from 10 s (bands at 44 k-points) to 61 s (bands at 320 k-points) on 16 vCPUs, summing to 7.3 min.", "BoltzTraP2, band interpolation and Boltzmann transport, 5 runs (16 atoms): from 6 s (14 bands, 44 irreducible k-points) to 26 s (14 bands, 1,356 irreducible k-points) on 4 vCPUs (AMD EPYC), summing to 57 s.", "Together these used 2.0 vCPU-hours."]}}